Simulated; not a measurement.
{"formula": "Gd2Si2O7", "space_group": "C2/m", "property": "Bader charges", "method": {"name": "r²SCAN, with Bader's analysis of the density", "program": "our DFT code", "known_error": "In our tests on over 100 crystals, our DFT code's and VASP's mean charges of an element differed by 0.01 e in the median, and by about 0.3 e at most, in perchlorates, where our DFT code's match a calculation with all the electrons."}, "notes": ["Sites are numbered by element in the order of the structure's list, and are given only where an element's atoms differ by 0.05 e or more.", "A Bader charge is not an oxidation state: in a salt it's usually smaller, and in an alloy it also counts how the atoms share the space.", "Our own script averages the atoms' charges, and gives any maximum of the density on a bond between two like atoms of a non-metal or metalloid to those atoms.", "The remaining notes are on the crystal's structure and ground state.", "The gap in r²SCAN is typically 20 to 30% too narrow, by our tests.", "r²SCAN can choose the wrong magnetic order, or give one to a crystal that really has none."], "caution": "The crystal's structure or ground state is in some doubt; see the notes after the results.", "values": {"mean_charges_e": {"Gd": 2.24, "Si": 3.33, "O": -1.59}, "charges_of_unlike_sites_e": {"O1": -1.72, "O2": -1.56, "O3": -1.57}, "mean_basin_volumes_Å3": {"Gd": 15.2, "Si": 2.8, "O": 16.0}}, "structure": {"cell": {"a": 6.979, "b": 9.116, "c": 4.748, "beta": 101.49}, "sites": [["Gd", "4g", 0, 0.3054, 0], ["Si", "4i", 0.2164, 0, 0.4146], ["O", "2c", 0, 0, 0.5], ["O", "4i", 0.3763, 0, 0.7136], ["O", "8j", 0.2358, 0.1469, 0.2257]], "relaxed_in": "r²SCAN", "starting_structure": "a calculated one from the Alexandria database"}, "ground_state": {"method": "r²SCAN", "program": "our DFT code", "energy_above_hull_meV_per_atom": 9, "magnetic_order": "antiferromagnetic"}, "notes_on_the_results": {"notes": ["The remaining notes are on the crystal's structure and ground state.", "The crystal lies 9 meV per atom above another structure of this formula, a measured one (COD 8103805) in space group P-1."]}, "run_times": {"this_property": ["Our DFT code, r²SCAN single point with Bader charges (11 atoms, 288 k-points, spin-polarised): 24 s on 16 vCPUs (AMD EPYC)."]}}